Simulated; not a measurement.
{"formula": "VRh3Ga2", "space_group": "P4/mmm", "property": "electric field gradients and quadrupole couplings", "method": {"name": "r²SCAN", "program": "dft", "known_error": "In our tests on 74 crystals, none a known magnet or with a U, 83 quadrupole couplings lay typically 10% from the measured ones, but small ones can be far off, and in four salts with nearly degenerate d orbitals Fe's Mössbauer splittings were mostly 1.6 to 3 times too large."}, "notes": ["The gradients are for atoms at rest. Vzz is the tensor's principal value of largest size. A coupling is the size of eQVzz/h, for the isotope's tabulated quadrupole moment Q (Stone, IAEA, INDC(NDS)-0833, 2021). A site's number counts its element's sites in the structure's order.", "The gradients are those of the magnetic state, whose order, uneven filling of the orbitals or slight distortion can give a site a gradient or an asymmetry that the structure's symmetry forbids. Where it makes a site's atoms differ, the largest is given. An NQR line leaves out the hyperfine field of that order, which would split it.", "The remaining notes are on the crystal's structure and ground state.", "A non-collinear magnetic order, of which none was calculated, may be lower.", "r²SCAN can give a metal moments that are too large, or that the real one lacks, and can choose the wrong order."], "caution": "Some of these results are doubtful; see the notes after them.", "values": {"sites": {"V": {"Vzz_1e21_V_per_m2": 0.93, "asymmetry": 0.18, "isotope": "51V", "quadrupole_coupling_size_MHz": 1.17, "highest_NQR_line_MHz": 0.25}, "Rh1": {"Vzz_1e21_V_per_m2": 4.12, "asymmetry": 0.0}, "Rh2": {"Vzz_1e21_V_per_m2": 1.8, "asymmetry": 0.11}, "Ga": {"Vzz_1e21_V_per_m2": -2.03, "asymmetry": 0.02, "Vzz_axis": "along c", "isotope": "69Ga", "quadrupole_coupling_size_MHz": 8.41, "highest_NQR_line_MHz": 4.2}}}, "structure": {"cell": {"a": 2.871, "c": 9.874}, "sites": [["V", "1a", 0, 0, 0], ["Rh", "1d", 0.5, 0.5, 0.5], ["Rh", "2h", 0.5, 0.5, 0.1756], ["Ga", "2g", 0, 0, 0.3368]], "relaxed_in": "r²SCAN", "starting_structure": "a calculated one from the Alexandria database"}, "ground_state": {"method": "r²SCAN", "program": "dft", "energy_above_hull_meV_per_atom": 27, "magnetic_order": "antiferromagnetic"}, "notes_on_the_results": {"notes": ["Among the atoms of Ga, Vzz lies along 2 different directions.", "By Löwdin's projections, Ga's p orbital along the axis of Vzz holds 0.81 electrons, and the two across it 0.72 each on average. These counts move charge from anions to cations, so they compare only between sites with like neighbours, and to about 0.03 electron. In our tests an imbalance of under 0.2 electron followed the gradient poorly.", "At V, Rh1 and Rh2, a coarser mesh of k-points may change the gradient by up to a quarter, or by 0.04 × 10²¹ V/m² where it is small.", "The remaining notes are on the crystal's structure and ground state.", "In its magnetic order, a distortion shifts atoms by up to 0.05 Å, which is averaged out in the structure that is given."]}, "run_times": {"this_property": ["r²SCAN single point with electric field gradients, 2 runs (24 atoms, spin-polarised): 55 s (280 k-points) and 1.8 min (576 k-points) on 16 vCPUs (AMD EPYC).", "r²SCAN single point (24 atoms, 288 k-points, spin-polarised): 61 s on 16 vCPUs (AMD EPYC).", "Together these used 60 vCPU-minutes."]}}